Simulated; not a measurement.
{"formula": "Bi25FeO40", "space_group": "P23", "property": "electronic permittivity and Born charges", "method": {"name": "HSE06 perturbation theory, with the ions held, on the structure from r²SCAN+U (U = 2.5 eV on Fe), in its magnetic order", "program": "dft", "known_error": "In our tests of HSE06 on 15 magnetic insulators, beside four in which it gave no value or didn't finish, the electronic permittivity was typically 6% from the measured one, and no crystal's mean error was much over 10%, except in two compounds of Eu, whose values were 20 and 51% too high."}, "notes": ["The indices and the reflectance, at normal incidence, hold well below the gap and above the vibrations, and the polarisability is by Clausius and Mossotti's relation.", "Tensors have x along a and y in the plane of a and b, and a Born tensor is that of the atom at its site's listed position, with a row for each direction of the field. An element's sites are numbered in the structure's order.", "The structure's stability wasn't tested in HSE06.", "The values leave out spin–orbit coupling.", "The remaining notes are on the crystal's structure and ground state.", "In our tests on oxides, the gap in r²SCAN with a U missed measured ones by 0.5 eV on average, and was about as often too wide as too narrow.", "r²SCAN+U can choose the wrong magnetic order, or give one to a crystal that really has none."], "caution": "Some of these results are doubtful; see the notes after them.", "values": {"electronic_permittivity": 5.52, "refractive_index": 2.35, "principal_refractive_indices": [2.349, 2.349, 2.349], "birefringence": 0.0, "reflectance_below_the_gap": 0.162, "electronic_polarisability_Å3_per_formula_unit": 155, "electronic_permittivity_tensor": [[5.52, 0, 0], [0, 5.52, 0], [0, 0, 5.52]], "born_charges_e": [{"site": "Bi1", "mean": 3.99}, {"site": "Bi2", "mean": 4.2, "tensor": [[4.26, -0.22, -0.16], [0.02, 3.37, 0.37], [0.02, 0.69, 4.97]]}, {"site": "Bi3", "mean": 4.41, "tensor": [[5.26, 0.15, -0.72], [0.21, 4.41, -0.03], [-0.3, -0.07, 3.56]]}, {"site": "Fe", "mean": 2.83}, {"site": "O1", "mean": -2.87, "tensor": [[-2.87, 0.64, 0.9], [0.9, -2.87, 0.64], [0.64, 0.9, -2.87]]}, {"site": "O2", "mean": -2.88, "tensor": [[-2.88, -0.08, 0.09], [0.09, -2.88, -0.08], [-0.08, 0.09, -2.88]]}, {"site": "O3", "mean": -2.85, "tensor": [[-2.85, 0.66, 0.86], [0.86, -2.85, 0.66], [0.66, 0.86, -2.85]]}, {"site": "O4", "mean": -2.45, "tensor": [[-2.45, -0.11, 0.06], [0.06, -2.45, -0.11], [-0.11, 0.06, -2.45]]}, {"site": "O5", "mean": -2.74, "tensor": [[-3.1, -0.97, 0.18], [-0.42, -3.55, 0.13], [0.11, 0.12, -1.55]]}, {"site": "O6", "mean": -2.76, "tensor": [[-3.76, -0.19, -0.38], [-0.2, -1.58, -0.1], [-0.88, -0.17, -2.96]]}]}, "structure": {"cell": {"a": 10.254}, "sites": [["Bi", "1a", 0, 0, 0], ["Bi", "12j", 0.0165, 0.1799, 0.3239], ["Bi", "12j", 0.1849, 0.4857, 0.6733], ["Fe", "1b", 0.5, 0.5, 0.5], ["O", "4e", 0.1854, 0.1854, 0.1854], ["O", "4e", 0.3926, 0.3926, 0.3926], ["O", "4e", 0.6925, 0.6925, 0.6925], ["O", "4e", 0.8875, 0.8875, 0.8875], ["O", "12j", 0.0113, 0.3676, 0.7428], ["O", "12j", 0.1356, 0.2493, 0.4873]], "relaxed_in": "r²SCAN+U (U = 2.5 eV on Fe)", "starting_structure": "a calculated one from the Materials Project"}, "ground_state": {"method": "r²SCAN+U", "program": "dft", "energy_above_hull_meV_per_atom": 12, "magnetic_order": "ferromagnetic", "kind_of_order_is_decided_in_this_method": false}, "notes_on_the_results": {"notes": ["Where the gap without exact exchange is narrow or closed, as it is here, HSE06's electronic permittivity can be far off. In our test on PbS, as HSE06 relaxed it, it was 24% too low.", "The remaining notes are on the crystal's structure and ground state.", "The magnetic order is undecided, since the lowest states are too close to rank with confidence. The spins lie 10.3 Å or more apart and hardly couple, so they would be paramagnetic at all but the lowest temperatures."]}, "run_times": {"this_property": ["HSE06 single point (66 atoms, 3×3×3 k-mesh, spin-polarised): 9.1 min on 16 vCPUs (AMD EPYC).", "HSE06 DFPT permittivity and Born charges with their ground state (66 atoms, 3×3×3 k-mesh, further k-points of its own for the field's response, spin-polarised): 1.8 h on 32 vCPUs (Intel Xeon).", "Together these used 61 vCPU-hours."]}}